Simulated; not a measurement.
{"formula": "In5Al", "space_group": "I4/mcm", "property": "Bader charges", "method": {"name": "r²SCAN, with Bader's analysis of the density", "program": "our DFT code", "known_error": "In our tests on over 100 crystals, our DFT code's and VASP's mean charges of an element differed by 0.01 e in the median, and by about 0.3 e at most, in perchlorates, where our DFT code's match a calculation with all the electrons."}, "notes": ["Sites are numbered by element in the order of the structure's list, and are given only where an element's atoms differ by 0.05 e or more.", "A Bader charge is not an oxidation state: in a salt it's usually smaller, and in an alloy it also counts how the atoms share the space.", "Our own script averages the atoms' charges, and gives any maximum of the density on a bond between two like atoms of a non-metal or metalloid to those atoms.", "Electrons between the atoms, as in an electride, count as an atom's unless the density has a maximum there."], "structure": {"cell": {"a": 7.024, "c": 12.415}, "sites": [["In", "4c", 0, 0, 0], ["In", "16l", 0.1528, 0.6528, 0.1377], ["Al", "4a", 0, 0, 0.25]], "relaxed_in": "r²SCAN", "starting_structure": "a calculated one from the Alexandria database"}, "values": {"mean_charges_e": {"In": -0.04, "Al": 0.19}, "charges_of_unlike_sites_e": {"In1": -0.09, "In2": -0.02}, "mean_basin_volumes_Å3": {"In": 26.9, "Al": 18.4}}, "ground_state": {"method": "r²SCAN", "program": "our DFT code", "energy_above_hull_meV_per_atom": 78, "magnetic_order": "none"}, "run_times": {"this_property": ["Our DFT code, r²SCAN single point with Bader charges (12 atoms, 288 k-points): 29 s on 4 vCPUs (Intel Xeon)."]}}